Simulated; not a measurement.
{"formula": "W7Mo5", "space_group": "Cmmm", "property": "electric field gradients and quadrupole couplings", "method": {"name": "r²SCAN", "program": "dft", "known_error": "In our tests on 74 crystals, 83 quadrupole couplings of various elements lay typically 10% from the measured ones, and within 25% four times in five, though small ones can be far off."}, "notes": ["Spin–orbit coupling is left out, which can move the gradients at and beside W. In our tests it moved some heavy elements' by next to nothing, and Bi's in Bi₂Se₃ by over half."], "caution": "Some of these results are doubtful; see the notes after them.", "structure": {"cell": {"a": 6.323, "b": 18.975, "c": 3.16}, "sites": [["W", "2a", 0, 0, 0], ["W", "4i", 0, 0.1667, 0], ["W", "8q", 0.2493, 0.4165, 0.5], ["Mo", "2b", 0.5, 0, 0], ["Mo", "4f", 0.25, 0.25, 0.5], ["Mo", "4i", 0, 0.3329, 0]], "relaxed_in": "r²SCAN", "starting_structure": "a calculated one from the Alexandria database"}, "values": {"sites": null}, "ground_state": {"method": "r²SCAN", "program": "dft", "energy_above_hull_meV_per_atom": 7, "magnetic_order": "none"}, "notes_on_the_results": {"notes": ["The gradients are for atoms at rest. Vzz is the tensor's principal value of largest size, in 10²¹ V/m², and η its asymmetry. C_Q is the size of eQVzz/h, for ⁹⁵Mo, which has spin 5/2 and Q = −22 mb (Stone, IAEA, INDC(NDS)-0833, 2021). A site's number counts its element's sites in the structure's order. None is given as a value, since a gradient at Mo didn't settle.", "At Mo1, Vzz = −0.67 along c and η = 0.51, so ⁹⁵Mo has C_Q = 0.358 MHz and its highest NQR line at 0.103 MHz. A coarser mesh of k-points changes it by 13%.", "At Mo2, Vzz = +1.60 at 37° to its shortest bond (to Mo) and η = 0.62, so ⁹⁵Mo has C_Q = 0.849 MHz and its highest NQR line at 0.239 MHz. A coarser mesh of k-points changes it by 7%.", "The gradient at Mo3 didn't settle, since its Vzz of about +0.35 changes by 0.12 on a coarser mesh of k-points.", "By Löwdin's projections, Mo1's d orbitals hold 5.31 electrons, and dxy + dx²−y² − (dxz + dyz)/2 − dz² is −0.02, with z along the axis of Vzz; Mo2's d orbitals hold 5.26 electrons, and dxy + dx²−y² − (dxz + dyz)/2 − dz² is +0.04, with z along the axis of Vzz. These counts move charge from anions to cations, so they compare only between sites with like neighbours, and to about 0.03 electron. A positive imbalance makes Vzz more positive, but uneven p orbitals, which aren't counted, often outweigh it.", "Vzz at other sites: W1 −2.12, W2 −0.59, W3 −0.94. Vzz at W2 is unsure, since it changes much with the k-points.", "At another element's site that isn't called unsure, a coarser mesh of k-points may change the gradient by up to a quarter, or by 0.04 × 10²¹ V/m² where it is small."]}, "run_times": {"this_property": ["r²SCAN single point with electric field gradients, 2 runs (12 atoms): 7 s (480 k-points) and 9 s (1,020 k-points) on 16 vCPUs (AMD EPYC).", "r²SCAN single point (12 atoms, 480 k-points): 7 s on 16 vCPUs (AMD EPYC).", "Together these used 6.1 vCPU-minutes."]}}